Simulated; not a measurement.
{"formula": "Gd2BiO2", "space_group": "I4/mmm", "property": "dilute substitutional solute", "of": {"solute": "Al"}, "method": {"name": "r²SCAN supercell, relaxed in a fixed cell and corrected for its strain", "program": "dft", "known_error": "In pure non-magnetic metals, plain r²SCAN missed 22 measured heats of solution by 0.13 eV on average and up to 0.5, 32 changes of volume by 0.6 Å³ and up to 3.8, with transition metals' the worst, and 18 bindings with a vacancy by 0.07 eV and up to 0.2, and all three heats at saturation were 0.3 to 0.7 eV too high; no compound was checked; no magnet was checked in this functional."}, "notes": ["One atom of Al took the place of one of Gd or Bi or O in an antiferromagnetic supercell of 60 atoms that repeats every 11.1 Å, and the atoms were relaxed in the fixed cell. Each of three unlike sites was calculated.", "The values leave out spin–orbit coupling.", "The remaining notes are on the crystal's structure and ground state.", "Without a U, r²SCAN can turn an insulating oxide or halide with moments into a metal.", "r²SCAN can choose the wrong magnetic order in a metal."], "caution": "Some of these results are doubtful; see the notes after them.", "values": {"replaces": "Gd", "heat_of_solution_from_its_element_eV": -0.34, "chemical_potential_of_the_replaced_atom_for_that_heat_from_its_element_eV": -2.88, "replaces_at_saturation": "Bi", "heat_of_solution_at_saturation_eV": 0.91, "change_of_volume_Å3_per_solute_atom": -7.5}, "structure": {"cell": {"a": 3.908, "c": 13.643}, "sites": [["Gd", "4e", 0, 0, 0.3335], ["Bi", "2a", 0, 0, 0], ["O", "4d", 0, 0.5, 0.25]], "relaxed_in": "r²SCAN", "starting_structure": "a calculated one from the Materials Project"}, "ground_state": {"method": "r²SCAN", "program": "dft", "energy_above_hull_meV_per_atom": 0, "magnetic_order": "antiferromagnetic"}, "notes_on_the_results": {"notes": ["Its heat of solution on Gd is −0.34 eV, counted from fcc Al (space group Fm-3m), so dissolving it gives off heat. That is for the growth of the host that favours the solute most, with a chemical potential, counted from the element at 0 K, of −2.88 eV for Gd, in equilibrium with elemental Bi and solid Gd₂O₃ from the Materials Project. The heat would be 0.45 eV on Bi and 2.39 eV on O, in the growth that favours each. So those differences needn't be site preferences. The Al prefers the site of Gd to that of Bi by 2.19 eV where the host is grown poorest in Gd, and the site of Bi to that of Gd by 1.30 eV where it is poorest in Bi or O. At saturation the heat on Bi is 0.91 eV, with chemical potentials, counted from the elements at 0 K, of −0.46 eV for Al and −1.40 eV for Bi, in equilibrium with solid GdBi from the Materials Project, solid Gd₂O₃ from the Materials Project and solid GdAl₂ from the Materials Project. The higher the heat at saturation, the less dissolves.", "With the Al on Gd, relaxing moves the nearest atoms: 4 O by 0.04 Å inwards. The Al ends 1.12 Å off the site, and as nearest neighbours has 4 O at 1.83 Å. By the cell's stress and the host's bulk modulus, each atom of Al would shrink the crystal by 7.5 Å³, or 36% of a mean atom's volume. The Al itself has next to no moment. The cell has a net moment of 7.03 μB.", "On Bi the Al would change the volume by −1.0 Å³, has a moment of 0.38 μB, and has 8 Gd at 3.57 to 3.61 Å, 4 Bi at 3.73 Å and 8 O at 3.94 Å. On O it would change the volume by +3.2 Å³, ends 1.43 Å off the site, has next to no moment, and has 2 O at 1.82 Å.", "No site between the atoms was calculated. Each cell was relaxed again after the Al had been pushed 0.3 Å off its place, so that no symmetry could hold it. That lowered the cell's energy by 0.97 eV for the lone Al on O, and the results above are for that form. A lower form may still have been missed. Zero-point motion and the entropy of vibrations are left out."]}, "run_times": {"this_property": ["Choice of a supercell: 3 s on 16 vCPUs (AMD EPYC).", "r²SCAN single point (10 atoms, 864 k-points, spin-polarised): 2.2 min on 16 vCPUs (AMD EPYC).", "r²SCAN single point, 6 runs (spin-polarised): from 1.7 min (10 atoms, 864 k-points) to 12 min (60 atoms, 144 k-points) on 16 vCPUs (AMD EPYC), summing to 39 min.", "r²SCAN single point, 2 runs (60 atoms, 144 k-points, spin-polarised): 8.1 to 12 min each on 32 vCPUs (AMD EPYC).", "r²SCAN relaxation in a fixed cell, 10 runs (60 atoms, 16 k-points, spin-polarised): from 85 s (4 steps) to 7.1 min (12 steps) on 16 vCPUs (AMD EPYC), summing to 37 min.", "Together these used 31 vCPU-hours.", "Its runs, timed or not, include those on the perfect crystal, but not any shared ones behind its elements' energies and its competing phases."]}}